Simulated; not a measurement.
{"defect": "interstitial H", "place": "0.4 Å into the monolayer WSe₂ from interface 2, monolayer WSe₂ over amorphous Al₂O₃", "stack": "amorphous Al₂O₃ on monolayer WSe₂", "series": ["interstitial H in a stack of amorphous Al₂O₃ on monolayer WSe₂, by its depth at interface 2, monolayer WSe₂ over amorphous Al₂O₃"], "model": "The clean cell has 220 atoms and is 13.2 × 11.4 Å in the plane. It repeats 6 Å of monolayer WSe₂ and 13 Å of amorphous Al₂O₃, with no vacuum. The periodic stack alternates unstrained monolayer WSe₂ with amorphous Al₂O₃, whose outermost O atoms are 11 Å apart, across van der Waals gaps. The oxide's faces have 2.7 H atoms per nm², in six hydroxyl groups and one water molecule that is bound to Al. The oxide was melted and quenched alone, between flat walls, on the learned potential NEP89, and then annealed on the learned potential PET-MAD, while a restraint kept the film from polarising along the normal. This one was chosen from 8 that r²SCAN+rVV10 relaxed, by their energies, gaps, built-in fields and odd coordinations. r²SCAN+rVV10 aged it by keeping whichever of 126 local disturbances lowered it, and relaxed its atoms and its period. It is one model of many possible local structures.", "method": "Plane-wave PAW DFT in our DFT code, with waves that fade out about a cutoff of 510 eV and end at 561, the one k-point (¼, ¼, ¼) and 0.01 eV of Gaussian smearing. The meta-GGA r²SCAN and the screened hybrid HSE06 each relaxed all the atoms, at a fixed lattice. In this stack r²SCAN has rVV10 and HSE06 has D3(BJ), and the others have no dispersion. In the model that corrects for periodic images, the sheet has its bulk crystal's permittivities over one layer's spacing, and a further 0.6 Å of vacuum, with smoothed edges, parts it from the insulator on each side. That width was fitted to the far atoms' potentials in 58 charged states of such stacks with glasses, and in five with h-BN. The learned potential PET-MAD, which knows no charge, relaxed 68 starts near this site and proposed 20 forms. Rough neutral single points, and then the relaxed states' orbitals, suggested which charges could be stable with the Fermi level between about -1.6 and 3.2 eV on HSE06's scale below. No charge past ±4 was tried, nor past ±2 in a cell that differs from the clean one only by an O atom or an added H. r²SCAN relaxed the likeliest forms, and some that were built by rule, with the charge +1, 0 or −1. In each charge that it held, it also relaxed any new form among the lowest two that another learned potential found from those forms and 32 or more distortions. That search had two rounds, whose starts and forms are counted together, repeats included. The second had more and other distortions, and handed up to twice as many forms to r²SCAN. HSE06 relaxed the lowest of them and further starts, with the charge +1, 0 or −1. Each charge's lowest state was then solved again, in every functional, with a free spin and a search for lower electronic states. A charge counts only if it stays at the defect. Its periodic images are removed by this study's own solution of Komsa and Pasquarello's model, with a Gaussian charge and a fitted dipole between layers of calculated permittivity, lined up at the far atoms. As a check, HSE06 relaxed each state again in a cell of twice the area, without that search. A layer's band edges are calculated apart, in the same functional on a k-mesh, and lined up by the potential at its inner atoms. They are the bulk material's, and lack a thin layer's confinement, though a monolayer's are those of the lone sheet. A crystal's have r²SCAN's shift from spin–orbit coupling, which nothing else has, and a glass's lie in the tails of its bands. No energy has vibrations or temperature.", "known_errors": "Against 10 measured levels of dangling bonds at Si and SiC under SiO₂, HSE06 was 0.58 eV off on average (28% of the gap). That failed our check, as it did no better between like cases than predicting no change. On Si its +1/0 levels were on average 0.31 eV too low (28%), and its 0/−1 levels 0.13 eV too high (12%). On SiC those of a C adatom over a second-layer C, which may not be the measured centre, were 2.01 eV too high (62%). Against 46 measured levels of main-group defects in bulk crystals, placed in the middle of such stacks' channels, HSE06 gave a value for 43, and was 0.13 eV off on average (7% of the gap). That missed our marks, but beat predicting no change between like cases. Against 24 measured levels of transition metals placed likewise, HSE06 was 0.18 eV off on average (13% of the gap). That passed our check. Against 9 measured levels in insulators, which are less surely assigned, HSE06 gave a value for 7, and was 0.54 eV off on average (8% of the insulator's calculated gap), mostly too low. That missed our marks, but beat predicting no change between like cases. Against 36 measured valence offsets at insulators, HSE06 was 0.73 eV off on average (36% of their size), mostly too low. That missed our marks, but beat predicting no change between like cases. HSE06's isotropic hyperfine couplings were a median of 22% from 9 measured ones. That missed our marks, but beat predicting no change between like cases. A 4×4 k-mesh moved r²SCAN's formation energies of seven defects by up to 0.03 eV (about 1%) in a stack on Si that is 12 Å wide, and a Si vacancy's by 0.18 eV (about 5%) in one of 11 Å. The search for forms had one round unless the method says two, and it can miss a lower one, above all in a glass. After one round, a harder search put some charge over 0.1 eV lower in r²SCAN in 18 of 70 random defects, by 0.55 eV on average (19% of those formation energies) and up to 1.3. After two, a third round did so in 8 of 50 others, by 0.47 eV on average (23% of those formation energies) and up to 1.0. A state with fewer than two unpaired electrons had our DFT code's light search for lower electronic states, and its standard one lowered none of 180 such states. In 139 defects, VASP's r²SCAN levels on the same structures differed by 0.02 eV on average (0.8% of the first layer's HSE06 gap).", "notes": ["In HSE06's charge −1 the whole sheet has slid along the film, as only so small a cell allows. That is in its energy.", "In HSE06's charge −1 the atoms that have moved or rebonded reach nearly or right across the cell, so that form may need its own periodic images. ", "In charge +1 it lies 0.9 Å into the amorphous Al₂O₃ from interface 2, monolayer WSe₂ over amorphous Al₂O₃.", "At a level outside the gap of monolayer WSe₂, one of the two charges would in time give its carrier to those bands. It stays at the defect here, since this thin cell's gap is wider or its own atoms hold it."], "conventions": "Edges, levels and orbitals count from each functional's own valence edge of monolayer WSe₂, where that layer comes nearest to the defect. A formation energy has the Fermi level there, and exchanges atoms with H₂ molecules. Atoms keep their numbers in the clean stack. The near atoms' places count from the defect's centre, with z across the layers. Each is at its periodic image nearest that, so a bond may cross the cell's edge. An IAO charge is an atom's charge in our DFT code's intrinsic atomic orbitals. A distortion leaves out any shift of the whole sheet against the film.", "band_edges_eV": {"HSE06": {"monolayer WSe₂": {"valence": 0.0, "conduction": 1.75}, "amorphous Al₂O₃": {"valence": -2.2, "conduction": 3.24}}, "HISS": {"monolayer WSe₂": {"valence": 0.0, "conduction": 1.82}, "amorphous Al₂O₃": {"valence": -2.79, "conduction": 3.71}}, "TASK": {"monolayer WSe₂": {"valence": 0.0, "conduction": 1.49}, "amorphous Al₂O₃": {"valence": -1.66, "conduction": 4.46}}, "r²SCAN": {"monolayer WSe₂": {"valence": 0.0, "conduction": 1.41}, "amorphous Al₂O₃": {"valence": -1.53, "conduction": 2.77}}}, "lowest held charges as the Fermi level rises through the gap of monolayer WSe₂": {"HSE06": ["+1", "−1"], "HISS": ["+1", "−1"], "TASK": ["+1", "−1"], "r²SCAN": ["+1", "−1"]}, "charge_transition_levels": [{"charges": "+1/0", "eV": {"HSE06": 2.48, "r²SCAN": 2.13}, "against monolayer WSe₂": {"over the conduction edge": ["HSE06", "r²SCAN"]}, "in_HSE06": {"both_charges_can_be_the_lowest": false, "note": "The two charges differ in their bonds, so the distortion and any relaxation energy include that rebonding, which may have a barrier.", "from the edges of monolayer WSe₂, eV": {"over_valence": 2.48, "under_conduction": -0.73}, "from the edges of amorphous Al₂O₃, eV": {"over_valence": 4.68, "under_conduction": 0.76}, "at the fixed atoms of charge 0": {"vertical_level_eV": 0.19, "relaxation_energy_eV": 2.29}}}, {"charges": "+1/−1", "eV": {"HSE06": 1.27, "HISS": 1.38, "TASK": 1.18, "r²SCAN": 1.04}, "against monolayer WSe₂": {"in the gap": ["HSE06", "HISS", "TASK", "r²SCAN"]}, "in_HSE06": {"both_charges_can_be_the_lowest": true, "note": "The two charges differ in their bonds, so the distortion and any relaxation energy include that rebonding, which may have a barrier.", "from the edges of monolayer WSe₂, eV": {"over_valence": 1.27, "under_conduction": 0.48}, "from the edges of amorphous Al₂O₃, eV": {"over_valence": 3.47, "under_conduction": 1.97}}}, {"charges": "0/−1", "eV": {"HSE06": 0.06, "r²SCAN": -0.06}, "against monolayer WSe₂": {"in the gap": ["HSE06"], "under the valence edge": ["r²SCAN"]}, "in_HSE06": {"both_charges_can_be_the_lowest": false, "note": "The two charges differ in their bonds, so the distortion and any relaxation energy include that rebonding, which may have a barrier.", "from the edges of monolayer WSe₂, eV": {"over_valence": 0.06, "under_conduction": 1.69}, "from the edges of amorphous Al₂O₃, eV": {"over_valence": 2.26, "under_conduction": 3.18}, "at the fixed atoms of charge 0": {"vertical_level_eV": 1.42, "relaxation_energy_eV": 1.36}}}], "U = E(q+1) + E(q−1) − 2E(q), in eV, by q": {"0": {"HSE06": -2.42, "r²SCAN": -2.18}}, "charge_states": [{"charge": "+1", "formation_energy_eV": {"HSE06": -0.63, "HISS": -0.63, "r²SCAN": -0.27}, "in_HSE06": {"net_spin_moment_mu_B": 0, "atoms": [{"atom": "H221", "bonds_angstrom": {"O145": 0.975}, "iao_charge": 0.4}], "new_bonds_angstrom": {"O145–H221": 0.97}, "largest_move_of_a_host_atom_angstrom": {"within 5 Å": 1.22, "beyond": 0.08}, "included_correction_for_periodic_images_eV": 0.13, "near_atoms_angstrom": {"Se14": [-1.14, -0.63, 1.22], "H221": [-1.19, -0.86, -1.28], "Se25": [2.19, -0.65, 1.17], "Se28": [0.52, 2.24, 1.17], "O145": [-1.29, -0.86, -2.25], "O212": [1.85, 0.4, -2.4], "W23": [0.55, -1.59, 2.84], "W26": [-1.12, 1.3, 2.84], "O202": [-0.47, 2.01, -2.74], "Al70": [-1.64, 0.71, -3.03], "Se11": [0.52, -3.5, 1.2], "W38": [2.17, 1.26, 2.81], "Al89": [1.22, 1.8, -3.1], "Se16": [-2.79, 2.26, 1.21], "Al82": [-0.88, -2.44, -3.09], "O122": [0.31, -3.42, -2.34], "H220": [-4.62, -1.1, -0.84]}}, "change of HSE06's formation energy in a cell of twice the area, eV": 0.02, "higher_forms_without_the_electronic_search": {"r²SCAN": [{"eV_higher": 0.22, "net_spin_moment_mu_B": 0, "new_bonds_angstrom": {"O212–H221": 0.98}}, {"eV_higher": 1.47, "net_spin_moment_mu_B": 0, "new_bonds_angstrom": {"Se25–H221": 1.78, "W38–H221": 1.78}}]}}, {"charge": "0", "formation_energy_eV": {"HSE06": 1.85, "r²SCAN": 1.86}, "in_HSE06": {"net_spin_moment_mu_B": 1, "atoms": [{"atom": "H221", "bonds_angstrom": {"Se14": 1.537}, "iao_charge": 0.01}, {"atom": "W12", "bonds_angstrom": {"Se13": 2.481, "Se43": 2.495, "Se5": 2.501, "Se4": 2.502, "Se44": 2.521, "Se14": 2.834}, "iao_charge": 0.31, "iao_charge_in_the_clean_stack": 0.32}], "new_bonds_angstrom": {"Se14–H221": 1.54}, "largest_move_of_a_host_atom_angstrom": {"within 5 Å": 0.25, "beyond": 0.11}, "hirshfeld_spins": {"W12": 0.61, "H221": 0.11, "Se14": 0.1}, "hyperfine_couplings_MHz": [{"atom": "Se14", "isotope": "Se-77", "isotropic": 925.1, "principal_values": [854.3, 950.3, 970.6]}, {"atom": "H221", "isotope": "H-1", "isotropic": 311.7, "principal_values": [309.3, 312.7, 313.0]}, {"atom": "W12", "isotope": "W-183", "isotropic": 35.5, "principal_values": [-1.6, 38.2, 69.8]}, {"atom": "W35", "isotope": "W-183", "isotropic": -4.0, "principal_values": [-5.9, -3.3, -2.8]}], "localised_orbitals": [{"eV": 0.15, "spin": "up", "filling": 1.0, "share_on_the_near_atoms": 0.29, "largest_shares": {"W12": 0.34, "H221": 0.11, "Se14": 0.09}}, {"eV": 1.45, "spin": "down", "filling": 0.0, "share_on_the_near_atoms": 0.35, "largest_shares": {"W12": 0.24, "H221": 0.11, "Se14": 0.08, "W26": 0.05}}], "included_correction_for_periodic_images_eV": 0.0, "near_atoms_angstrom": {"H221": [0.0, 0.0, 0.0], "Se14": [-1.0, -0.56, 1.02], "Se25": [2.24, -0.63, 1.14], "Se28": [0.57, 2.28, 1.14], "O145": [-1.42, -0.88, -2.28], "O212": [1.91, 0.44, -2.4], "W23": [0.57, -1.56, 2.78], "W26": [-1.08, 1.3, 2.78], "O202": [-0.48, 2.01, -2.76], "Al70": [-1.64, 0.65, -3.0], "Se11": [0.55, -3.49, 1.17], "Se16": [-2.76, 2.27, 1.17], "W38": [2.21, 1.29, 2.77], "Al89": [1.2, 1.8, -3.1], "Al82": [-0.93, -2.35, -3.04], "H220": [-3.69, -1.34, -1.47], "O122": [0.23, -3.49, -2.38], "W12": [-2.8, -1.57, 2.97], "Se5": [-2.76, -3.41, 1.28], "Se44": [-4.37, -0.61, 1.26], "Se13": [-1.06, -0.59, 4.44], "Se4": [-2.73, -3.5, 4.57], "Se43": [-4.43, -0.56, 4.56]}}, "higher_forms_without_the_electronic_search": {"r²SCAN": [{"eV_higher": 0.4, "net_spin_moment_mu_B": 1, "new_bonds_angstrom": {"Se14–H221": 1.53}}, {"eV_higher": 0.48, "net_spin_moment_mu_B": 1, "new_bonds_angstrom": {"Al51–O129": 2.16, "O212–H221": 0.98}, "broken_bonds_angstrom": {"Al89–O129": 3.52}}, {"eV_higher": 0.51, "net_spin_moment_mu_B": 1, "new_bonds_angstrom": {"W38–H221": 1.69}}, {"eV_higher": 0.54, "net_spin_moment_mu_B": 1, "new_bonds_angstrom": {"W23–H221": 1.71, "Se25–H221": 1.86}}]}}, {"charge": "−1", "formation_energy_eV": {"HSE06": 1.91, "HISS": 2.14, "r²SCAN": 1.8}, "in_HSE06": {"net_spin_moment_mu_B": 0, "atoms": [{"atom": "H221", "bonds_angstrom": {"Al89": 1.579}, "iao_charge": -0.29}, {"atom": "Al89", "bonds_angstrom": {"H221": 1.579, "O212": 1.696, "O202": 1.79, "O127": 1.823}, "bond_angles_degrees": [98.1, 106.7, 109.7, 109.8, 112.0, 119.0], "iao_charge": 1.13, "iao_charge_in_the_clean_stack": 1.35}, {"atom": "O129", "bonds_angstrom": {"Al53": 1.722, "Al90": 1.739, "Al51": 2.045}, "bond_angles_degrees": [89.0, 90.2, 128.3], "iao_charge": -0.93, "iao_charge_in_the_clean_stack": -0.91}], "new_bonds_angstrom": {"Al51–O129": 2.04, "Al89–H221": 1.58}, "broken_bonds_angstrom": {"Al89–O129": 3.37}, "largest_move_of_a_host_atom_angstrom": {"within 5 Å": 1.02, "beyond": 0.82}, "included_correction_for_periodic_images_eV": 0.07, "near_atoms_angstrom": {"Se28": [0.03, 1.77, 1.25], "Se14": [-1.59, -1.05, 1.24], "Se25": [1.72, -1.06, 1.21], "O145": [-1.26, -0.76, -2.3], "H221": [1.26, 2.72, -0.67], "O212": [2.11, 0.53, -2.24], "Al89": [1.37, 2.05, -2.1], "W26": [-1.6, 0.84, 2.91], "W38": [1.73, 0.84, 2.86], "Al70": [-1.41, 0.76, -3.06], "W23": [0.08, -1.99, 2.88], "O202": [-0.22, 2.1, -2.91], "Al82": [-0.78, -2.24, -3.03], "Se16": [-3.22, 1.81, 1.23], "H220": [-3.43, -1.21, -1.59], "Se11": [0.08, -3.9, 1.23], "O122": [0.38, -3.39, -2.37], "O127": [2.41, 3.32, -2.9], "Al53": [-0.51, 1.91, -5.5], "O129": [1.21, 1.95, -5.47], "Al90": [2.26, 3.32, -5.67], "Al51": [1.26, 1.65, -7.49]}}, "higher_forms_without_the_electronic_search": {"r²SCAN": [{"eV_higher": 1.08, "net_spin_moment_mu_B": 0, "new_bonds_angstrom": {"Se14–H221": 1.61}}, {"eV_higher": 1.11, "net_spin_moment_mu_B": 0, "new_bonds_angstrom": {"Se28–H221": 1.66}}, {"eV_higher": 2.0, "net_spin_moment_mu_B": 0, "new_bonds_angstrom": {"Se25–H221": 1.83, "W38–H221": 1.7}}]}}], "charges_tried_and_not_held": {"HISS": {"0": "the charge or a change of bonds went elsewhere in the stack"}, "TASK": {"0": "the charge or a change of bonds went elsewhere in the stack"}}, "agreement_of_the_functionals": {"values_of_U_of_one_sign": "1 of 1", "formation_energies_of_one_sign": "3 of 3"}, "run_times": ["r²SCAN relaxation in our DFT code (220 atoms): 133 s on 16 vCPUs (AMD EPYC).", "search of the defect's forms with the learned potential PET-MAD, 2 runs (221 atoms): 311 to 325 s each on 16 vCPUs (AMD EPYC, Intel Xeon).", "r²SCAN single point with a search for lower states in our DFT code (220 atoms): 331 s on 16 vCPUs (AMD EPYC).", "r²SCAN rough single points on the proposed forms in our DFT code, 6 runs (221 atoms): 24 to 138 s each on 16 vCPUs (AMD EPYC, AMD EPYC 9755, Intel Xeon 6975P-C).", "r²SCAN relaxation in our DFT code, 26 runs (220 to 221 atoms): 15 to 37 s each on one H100.", "relaxations with a learned potential, and not DFT, 6 runs (221 atoms): 6 to 13 s each on one shared H100.", "r²SCAN single point with a search for lower states in our DFT code, 3 runs (221 atoms): 15 to 20 s each on one H100.", "HSE06 relaxation in our DFT code, 2 runs (220 to 440 atoms): 34 to 50 s each on one H200.", "HSE06 single point with a search for lower states in our DFT code (220 atoms): 45 s on one H200.", "HSE06 relaxation in our DFT code, 6 runs (221 to 441 atoms): 19 to 95 s each on one H100.", "HSE06 single point with a search for lower states in our DFT code, 5 runs (221 atoms): 40 to 51 s each on one H100.", "HISS single point with a search for lower states in our DFT code, 4 runs (220 to 221 atoms): 62 to 72 s each on one H100.", "TASK single point with a search for lower states in our DFT code, 3 runs (221 atoms): 15 to 20 s each on one H100.", "TASK single point with a search for lower states in our DFT code (220 atoms): 304 s on 16 vCPUs (AMD EPYC)."]}